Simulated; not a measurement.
{"formula": "La4PtSi3", "space_group": "Pmm2", "property": "relaxed structure and formation energy", "method": {"name": "r²SCAN", "program": "dft", "known_error": "On alloys and other crystals with few anions or none in our tests, it missed measured formation enthalpies by 0.05 eV per atom and volumes by 1.5% on average. Its competing phases and elements may have used any of our builds. Put on one zero, their energies agreed within 0.13 meV per atom in nine of ten, but about one magnetic run in fifty ended in another state."}, "notes": ["A learned potential took the relaxation's first steps, and DFT finished it. No distortion of lower symmetry was looked for, except any that an order of spins or orbitals brings, so the crystal may be unstable against one.", "The values with spin–orbit coupling rest on a further run, with no atom moved and the spins started along c. All the others leave it out.", "The hull is built from a list of measured and predicted phases of these elements, in the same method. Most of those were relaxed by a learned potential and then loosely by DFT, which in a few left the potential's cell as it was.", "In our tests the cohesive energies of 22 transition metals missed by 0.4 eV per atom on average, and a compound carries its elements' errors in proportion.", "The states at the Fermi level are averaged over about 0.1 eV.", "A label such as La1 counts that element's sites, in the structure's order.", "The formation energy is relative to double hcp La, fcc Pt and diamond Si.", "Our list of phases has no other structure of this formula, so none was compared.", "r²SCAN can give a metal moments that are too large, or that the real one lacks, and can choose the wrong order."], "caution": "Some of these results are doubtful; see the notes after them.", "structure": {"cell": {"a": 4.106, "b": 4.43, "c": 11.463}, "sites": [["La", "1a", 0, 0, 0], ["La", "1b", 0, 0.5, 0.5004], ["La", "1c", 0.5, 0, 0.2874], ["La", "1d", 0.5, 0.5, 0.7752], ["Pt", "1a", 0, 0, 0.7196], ["Si", "1b", 0, 0.5, 0.2082], ["Si", "1c", 0.5, 0, 0.5769], ["Si", "1d", 0.5, 0.5, 0.0812]], "relaxed_in": "r²SCAN", "before_relaxation": {"source": "a guess, made by putting other elements into a known structure and scaling its cell", "space_group": "Pmm2", "cell": {"a": 4.099, "b": 4.445, "c": 11.331}, "sites": [["La", "1a", 0, 0, 0], ["La", "1b", 0, 0.5, 0.4981], ["La", "1c", 0.5, 0, 0.2819], ["La", "1d", 0.5, 0.5, 0.7768], ["Pt", "1a", 0, 0, 0.7065], ["Si", "1b", 0, 0.5, 0.2058], ["Si", "1c", 0.5, 0, 0.5689], ["Si", "1d", 0.5, 0.5, 0.0739]]}}, "values": {"formation_energy_eV_per_atom": -0.886, "energy_above_hull_meV_per_atom": 47, "cohesive_energy_eV_per_atom": 5.31, "band_gap_eV": 0.0, "states_at_fermi_level_per_eV_per_atom": 0.62, "unenhanced_sommerfeld_coefficient_mJ_per_K2_per_mol_of_atoms": 1.45, "density_g_per_cm3": 6.65, "volume_Å3_per_atom": 26.06, "magnetic_order": "ferromagnetic", "kind_of_order_is_decided_in_this_method": false, "net_moment_μB_per_formula_unit": 1.11, "formation_energy_with_spin_orbit_eV_per_atom": -0.884, "band_gap_with_spin_orbit_eV": 0.0, "states_at_fermi_level_with_spin_orbit_per_eV_per_atom": 0.61, "dimensions_of_bonding": 3, "is_polar": true, "nearest_neighbours_Å": {"Si–Si": 2.52, "Pt–Si": 2.62, "La–Pt": 3.09, "La–Si": 3.14}, "neighbours": {"La1": "6 Si (4 at 3.16 and 2 at 3.26 Å), 1 Pt at 3.21 Å and 6 La (2 at 3.88 and 4 at 3.97 Å)", "La2": "5 Si (4 at 3.14 and 1 at 3.35 Å), 2 Pt at 3.35 Å and 6 La (2 at 3.76 and 4 at 3.88 Å)", "La3": "7 Si (4 at 3.15, 2 at 3.24 and 1 at 3.32 Å) and 6 La at 3.88 Å", "La4": "4 Pt at 3.09 Å, 3 Si (2 at 3.17 and 1 at 3.51 Å) and 6 La (2 at 3.76 and 4 at 3.97 Å)", "Pt": "2 Si at 2.62 Å (103° apart) and 7 La (4 at 3.09, 1 at 3.21 and 2 at 3.35 Å)", "Si1 and Si3": "2 Si at 2.52 Å (109° apart) and 7 La at 3.15 to 3.51 Å", "Si2": "2 Pt at 2.62 Å (103° apart) and 7 La (4 at 3.14, 2 at 3.17 and 1 at 3.32 Å)"}, "lowest_mixture_of_other_formulas": [{"formula": "La4Si3", "space_group": "I-43d", "share_of_atoms": 0.583, "formation_energy_eV_per_atom": -0.762, "structure_is_by_analogy": true}, {"formula": "La2PtSi3", "space_group": "P6/mmm", "share_of_atoms": 0.25, "formation_energy_eV_per_atom": -1.102, "structure_is_from": "our own calculations"}, {"formula": "LaPt", "space_group": "Cmcm", "share_of_atoms": 0.167, "formation_energy_eV_per_atom": -1.273, "structure_is_from": "the Materials Project"}], "energy_above_that_mixture_meV_per_atom": 47}, "notes_on_the_results": {"notes": ["The magnetic order is undecided, since the lowest states are too close to rank with confidence."]}, "run_times": {"relaxation_and_ground_state": ["The learned potential PET-MAD, first guess at the structure, which DFT may not use (8 atoms): 13 s on 4 vCPUs (Intel Xeon).", "r²SCAN single point, 6 runs (8 atoms): from 14 s (168 k-points, light settings) to 49 s (168 k-points, spin-polarised, light settings) on 4 vCPUs (AMD EPYC), summing to 3.0 min.", "r²SCAN single point, 9 runs (spin-polarised): from 23 s (16 atoms, 84 k-points, light settings) to 3.7 min (32 atoms, 48 k-points, light settings) on 16 vCPUs, summing to 9.5 min.", "r²SCAN relaxation, 2 runs (8 atoms, spin-polarised): 47 s (196 k-points, 7 steps) and 50 s (432 k-points, 4 steps) on 16 vCPUs (AMD EPYC).", "r²SCAN single point with band energies (8 atoms, 504 k-points, bands at 207 k-points, spin-polarised): 39 s on 16 vCPUs (AMD EPYC).", "r²SCAN single point with density of states (8 atoms, 96 k-points, 768-point k-mesh for the density of states, spin-polarised): 20 s on 16 vCPUs (AMD EPYC).", "r²SCAN+SOC single point with density of states (8 atoms, 96 k-points, 768-point k-mesh for the density of states): 90 s on 16 vCPUs (Intel Xeon).", "Together these used 3.8 vCPU-hours."]}}